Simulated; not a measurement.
{"formula": "C6H8Cl2N2Pt", "space_group": "P2/c", "property": "orbital make-up of the electronic states", "method": {"name": "r²SCAN+rVV10, with Löwdin's projections of the states", "program": "our DFT code", "known_error": "In our tests on 61 crystals, our DFT code and VASP agreed within 0.05 eV on a centre and 1 point on a share nine times in ten, but another choice of orbitals often changes a share by 10 to 60% of itself, and typically moves a centre by 0.1 eV, or by 0.3 for an early metal's d and 0.7 for a metal's p."}, "notes": ["Our DFT code projects the states on free atoms' orbitals, made orthogonal by Löwdin's method, and our own script averages over energy, so counts and shares are approximate.", "A shell's centre is the mean energy of the middle 80% of its filled states, over all its element's atoms, and its marks are the means around their 10% and 90% points. Its count includes its share of the bonds, so a formally empty shell has one too.", "Energies are from the valence-band top, and states are counted down to −12 eV. A shell may have gaps between its marks, so its centre is a mean and needn't be a level. Weight in a distant band can pull a mark far out, and the centre too.", "The shares of the highest filled and the lowest empty state are means over any states that are degenerate with them. Those within 0.3 eV can differ, since a flatter band nearby can outweigh that state.", "The rest of the states lies in shells that aren't named, such as most elements' outer s, or in no orbital, as between the atoms. Most metals' empty p shells aren't projected on, so their neighbours' counts and shares take in part of that weight.", "These states are calculated without spin–orbit coupling, which would split Pt 5d."], "caution": "Some of these results are doubtful; see the notes after them.", "values": {"filled_shells": {"N 2p": {"electrons_per_atom": 3.8, "centre_eV": -8.18, "lower_mark_eV": -10.1, "upper_mark_eV": -4.3}, "H 1s": {"electrons_per_atom": 0.5, "centre_eV": -7.68, "lower_mark_eV": -10.2, "upper_mark_eV": -4.4}, "Pt 5d": {"electrons_per_atom": 8.5, "centre_eV": -2.78, "lower_mark_eV": -6.3, "upper_mark_eV": -1.2}, "C 2p": {"electrons_per_atom": 2.6, "centre_eV": -5.88, "lower_mark_eV": -9.9, "upper_mark_eV": -2.4}, "Cl 3p": {"electrons_per_atom": 5.5, "centre_eV": -3.77, "lower_mark_eV": -5.4, "upper_mark_eV": -1.8}}, "shares_within_0.3_eV_of_the_valence_band_top_percent": {"Pt 5d": 81, "N 2p": 5, "Cl 3p": 4, "the rest": 11}, "shares_within_0.3_eV_of_the_conduction_band_bottom_percent": {"Pt 5d": 48, "N 2p": 18, "Cl 3p": 17, "C 2p": 3, "H 1s": 1, "the rest": 14}, "shares_of_the_highest_filled_state_percent": {"Pt 5d": 81, "N 2p": 5, "Cl 3p": 4, "the rest": 10}, "shares_of_the_lowest_empty_state_percent": {"Pt 5d": 48, "N 2p": 17, "Cl 3p": 15, "C 2p": 3, "H 1s": 1, "the rest": 16}}, "structure": {"cell": {"a": 6.931, "b": 10.391, "c": 6.559, "beta": 115.76}, "sites": [["N", "4g", 0.2156, 0.1395, 0.3195], ["H", "4g", 0.1942, 0.415, 0.8155], ["H", "4g", 0.2841, 0.1328, 0.209], ["H", "4g", 0.3357, 0.1323, 0.4804], ["H", "4g", 0.3948, 0.3768, 0.3852], ["Pt", "2e", 0, 0.9944, 0.25], ["C", "4g", 0.1097, 0.2637, 0.2875], ["C", "4g", 0.1107, 0.4939, 0.2881], ["C", "4g", 0.2222, 0.3787, 0.3263], ["Cl", "4g", 0.2706, 0.1591, 0.8481]], "relaxed_in": "r²SCAN+rVV10", "starting_structure": "a measured one from the Crystallography Open Database"}, "ground_state": {"method": "r²SCAN+rVV10", "program": "our DFT code", "energy_above_hull_meV_per_atom": 213, "magnetic_order": "none"}, "notes_on_the_results": {"notes": ["What a shell has below the lowest energy that is counted, as in the 2s bands of N, O and F, is left out, so its count can be short. That limit may run through a band here, so the marks and centres of N 2p and H 1s may depend on it.", "The remaining notes are on the crystal's structure and ground state.", "In our tests on crystals of molecules, so narrow a gap in r²SCAN+rVV10 was typically 25 to 40% narrower than HSE06's."]}, "run_times": {"this_property": ["Our DFT code, r²SCAN+rVV10 single point with density of states (38 atoms, 60 k-points, 540-point k-mesh for the density of states): 72 s on 16 vCPUs (Intel Xeon)."]}}